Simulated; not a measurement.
{"step": "(CH3)2NNH2* → N(CH3)2* + NH2*", "covered_by": "hfac*, 3 in the cell, or 1.9 a nm²", "abbreviations": {"hfac": "hexafluoroacetylacetonate, C5HO2F6"}, "face": "Ir(111)", "about": "Part of a network of reactions for the thermal atomic layer deposition of Ir on itself. The slab was cut from the crystal at rev-vdW-DF2's lattice (a = 3.859 Å), and is 11.1 Å thick, with its lowest 67% of atoms held. In rev-vdW-DF2's tests of this slab with Cl, CO and an adatom, a finer k-mesh than the energies' moved an energy of adsorption by up to 0.02 eV (1.0%), a wider cell (where the site was the same) by 0.05 eV (2.3%), and more held layers by 0.06 eV (2.9%), where the percentages are of those energies' mean size.", "method": "Plane-wave PAW DFT in our DFT code. rev-vdW-DF2 made the structures and vibrations, from starts that learned potentials proposed, and r²SCAN+rVV10, optB88-vdW and RPBE are single points on those structures. optB88-vdW is close kin to rev-vdW-DF2, so their agreement shows little. RPBE has no dispersion, so it binds large fragments too weakly, to the slab and to each other. A star marks what is adsorbed. Energies are electronic, with no zero-point energy unless they say so. PET-MAD ran with D3 dispersion. The slab is Ir150, with its lowest 100 atoms held, in a cell of 1.61 nm² by 30 Å, with a dipole correction. Its k-mesh is 2×2 shifted for structures and 3×3 shifted for energies, which are extrapolated from a Gaussian smearing of 0.2 eV. Each energy had a search for lower electronic states. rev-vdW-DF2's also tested for a magnet, and the other methods have spin only where it found one. In a bond or a structure the slab's atoms are marked (s) and the layer's (l), and z is from the slab's highest atom under the layer alone. Atoms count as bonded within 1.22 times the sum of their covalent radii plus 0.1 Å, and hollows of different stacking aren't told apart. Wavenumbers are with the slab held still, so by the reduced mass the stretch of a bond to one of its atoms is too low, by up to about half where that atom is much the lighter. The layer is held still too, so the stretch of a heavy atom's bond to one of its light atoms can be several times too low. The layer's copies are spectators, and whatever the equation names is added to them. Every structure has that same count, which stay whole on the slab but are arranged anew, and its energy is taken against the layer alone, as its own search arranged it, which needn't be the lowest way. What is added can squeeze the spectators into the rest of a small cell, which can cost more than on a wide face at this coverage. Only a metal atom that is added, bare or in a complex, may bond to spectators, and not if one of its ligands is their like. Any other bond to one counts as another species, and so as another step. Whether such a layer would form, or last at a process's temperature, isn't tested here. Each reactant and product is at its lowest found, in a cell of its own with the whole layer.", "the_layer_alone_in_rev-vdW-DF2": {"copies_by_their_bonds": {"C to 1 Ir (×2); O to 1 Ir (×2)": 3}}, "search": "The learned potential PET-MAD began 18 scans and 40 guesses with the bonds half made, tried tops in 64 further arrangements of the spectators, and refined the lowest. DFT tried 3 of its lowest paths, and a lower one may exist. Moves between sites, of the spectators too, are taken to be faster than the step.", "known_errors": ["Against 15 barriers of small molecules on Ru, Rh, Ir and NiAl, derived from measurements (three are those of functionals that match molecular beams, one of them RPBE), the mean absolute error was 0.41 eV (46% of the mean size) in rev-vdW-DF2, 0.50 (55%) in r²SCAN+rVV10, 0.35 (39%) in optB88-vdW and 0.16 (18%) in RPBE. On average rev-vdW-DF2 put the 7 from the gas 0.56 eV (77%) too low, the 5 splittings on the surface 0.29 eV (31%) too low and the 3 recombinations 0.28 eV (22%) too high. In rev-vdW-DF2, 29 differences between them of over 0.2 eV (0.87 on average) were 58% off, and 86% had the right sign. So rev-vdW-DF2 missed our pass mark (0.2 eV and 25%, with differences under 50% off and 85% right in sign). RPBE met it. Trends between faces are barely tested. No measured case had a halogen, a precursor or a large ligand, or was on Mo or a silicide.", "That check is of clean faces. Among spectators only two values were checked, water's binding among O on Ru and CO's barrier to burning among O on Rh (with 0.44 of a layer, against the measured 0.5), and the mean absolute error was 0.18 eV (20% of the mean size) in rev-vdW-DF2, 0.33 (37%) in r²SCAN+rVV10, 0.18 (21%) in optB88-vdW and 0.27 (30%) in RPBE. These are too few for a pass.", "A lower arrangement may exist. A fragment that is no step's reactant has seldom had such a start.", "Of 161 random states and tops on covered faces, a search twice as long from another seed found one lower by over 0.1 eV for 29 (18%), by 1.12 eV at most, and only a higher one for 25. It found one for 1 of the 2 that had none.", "In 14 random cases with no spin in the narrower cells, VASP's r²SCAN+rVV10 gave the saddles' heights over their two ends within 0.008 eV of this program's on average (1.0% of their mean size), and 0.04 eV at worst."], "outcome": "The top is a saddle that was converged on DFT's forces, with a negative curvature along its mode. DFT relaxations from its two sides gave the structures before and after it. Those could stop at 0.05 eV/Å, so either may be a shelf and no true minimum.", "top_above_the_reactants_eV": {"covered": {"rev-vdW-DF2": 0.34, "r²SCAN+rVV10": 0.48, "optB88-vdW": 0.3, "RPBE": 0.14, "range": "0.34 eV, 108% of their mean size (0.18 eV without RPBE)"}, "clean": {"rev-vdW-DF2": 0.2, "r²SCAN+rVV10": 0.29, "optB88-vdW": 0.17, "RPBE": 0.2}}, "top_above_the_free_molecule_eV": {"covered": {"rev-vdW-DF2": -1.86, "r²SCAN+rVV10": -2.15, "optB88-vdW": -2.02, "RPBE": -0.07, "range": "2.08 eV, 136% of their mean size (0.29 eV without RPBE)", "signs": "agree"}, "clean": {"rev-vdW-DF2": -1.65, "r²SCAN+rVV10": -1.91, "optB88-vdW": -1.66, "RPBE": -0.27}}, "rise_of_the_top_from_the_clean_face_eV": {"rev-vdW-DF2": -0.21, "r²SCAN+rVV10": -0.25, "optB88-vdW": -0.36, "RPBE": 0.2, "range": "0.56 eV, 220% of their mean size (0.15 eV without RPBE)", "signs": "differ, but only by RPBE's"}, "rates": {"about": "By transition-state theory, at kT/h over the highest in free energy of the top and the two sides, with no tunnelling, diffusion or count of equivalent paths. Where two fragments meet, a constant is per site, and is to be multiplied by both coverages. The adsorbate's atoms vibrate harmonically on a rigid slab, with imaginary modes and those under 50 cm⁻¹ raised to that, which understates the entropy of what is loosely bound. They leave out the layer's own vibrations and the entropy of its arrangements. The products apart have no energy here, so no rise to them is counted.", "°C": [200, 300, 400], "forward": {"rev-vdW-DF2_zero_point_change_to_the_top_eV": -0.13, "rev-vdW-DF2_prefactor_over_the_top_at_300_°C_per_s": "2.3e+13", "log10_rate_constant_per_s": {"rev-vdW-DF2": [11.0, 11.5, 11.8], "r²SCAN+rVV10": [9.4, 10.2, 10.8], "optB88-vdW": [11.4, 11.8, 12.2], "RPBE": [13.0, 13.1, 13.1], "range": [3.6, 2.9, 2.3], "range_without_RPBE": [2.0, 1.6, 1.4]}}, "from_the_gas": {"about": "Of an ideal gas that is trapped at every collision, and then either leaves or takes this step, on 15 sites a nm². It assumes a free way to where the path begins, which may be a ready hole in the layer, so the real chance may be orders of magnitude lower.", "collisions_per_site_and_s_at_10_Pa": [10000.0, 9500.0, 8700.0], "log10_chance_per_collision_if_the_way_in_is_free": {"rev-vdW-DF2": [0.0, 0.0, 0.0], "r²SCAN+rVV10": [0.0, 0.0, 0.0], "optB88-vdW": [0.0, 0.0, 0.0], "RPBE": [-4.9, -4.9, -4.9], "range": [4.9, 4.9, 4.9], "range_without_RPBE": [0.0, 0.0, 0.0]}}}, "in_rev-vdW-DF2": {"apart": {"(CH3)2NNH2*": "N to 1 Ir (×2)", "NH2*": "N to 2 Ir"}, "along_the_path": {"before": {"eV_against_the_top_on_the_structures_mesh": -0.32, "parting_N5–N10_Å": 1.51, "bonded": "N to 1 Ir (×2)"}, "top": {"eV_against_the_top_on_the_structures_mesh": 0.0, "parting_N5–N10_Å": 2.1, "bonded": "N to 1 Ir (×2)"}, "after": {"eV_against_the_top_on_the_structures_mesh": 0.0, "parting_N5–N10_Å": 2.35, "bonded": "N to 1 Ir (×2)"}}, "at_the_top": {"bonds_to_the_slab_Å": {"N5–Ir(s)": [2.02], "N10–Ir(s)": [1.97]}, "own_bonds_Å": {"C1–N5": 1.46, "N5–C6": 1.46}, "bader_charge_e": 0.09, "bader_charges_e": {"C1": 0.31, "N5": -0.77, "C6": 0.3, "N10": -0.82}, "work_function_eV": {"the_layer_alone": 6.14, "with_it": 5.42}, "wavenumbers_cm-1": "82i 91 131 174 226 231 269 311 313 360 524 545 571 774 810 891 989 1041 1086 1141 1181 1366 1384 1394 1402 1416 1421 1468 2883 2905 2940 2971 2979 2996 3341 3458", "to_the_nearest_spectators_Å": ["H11–F(l) 2.25", "H12–F(l) 2.29", "H8–F(l) 2.39"], "structure_Å": "C1 0.00 0.00 2.81; H2 0.27 0.25 3.85; H3 -0.74 -0.82 2.81; H4 -0.47 0.87 2.32; N5 1.18 -0.42 2.07; C6 2.04 -1.30 2.86; H7 1.57 -2.30 2.93; H8 3.01 -1.42 2.37; H9 2.17 -0.89 3.87; N10 2.28 1.37 1.98; H11 1.69 1.98 2.55; H12 3.13 1.08 2.49; Ir(s) 1.05 -0.68 0.07; Ir(s) 2.42 1.67 0.04; F(l) 0.22 3.32 3.60; F(l) 4.30 2.34 4.00; F(l) 5.26 -1.85 3.07"}}, "notes": ["Some of the clean face's values are from a cell of another width."], "doubts": ["The barrier to getting through the layer from the gas has no estimate here, and may be what limits this step."], "run_times": ["a search for a fragment's layers with the learned potential PET-MAD (234 atoms): 5,997 s on 16 vCPUs (AMD EPYC).", "anneals by molecular dynamics, and relaxations with a learned potential, and not DFT (192 atoms): 169 s on one shared H100.", "relaxations with a learned potential, and not DFT (192 atoms): 3 s on one shared H100.", "rev-vdW-DF2 relaxation of a slab in our DFT code, 4 runs (192 atoms): 476 to 725 s each on 16 vCPUs (AMD EPYC).", "a run of our DFT code that needed more memory, 2 runs (192 atoms): 425 to 481 s each on 16 vCPUs (AMD EPYC).", "a run of our DFT code that needed more memory (192 atoms): 1,212 s on 32 vCPUs (AMD EPYC).", "rev-vdW-DF2 single point on a slab in our DFT code, with a search for lower electronic states (192 atoms): 1,584 s on 60 vCPUs (Intel Xeon).", "a search for a fragment's poses with the learned potential PET-MAD (162 atoms): 706 s on 16 vCPUs (Intel Xeon).", "a search for a step's saddles with the learned potential PET-MAD, 2 runs (162 to 204 atoms): 2,241 to 3,577 s each on 16 vCPUs (AMD EPYC, Intel Xeon).", "a search for a fragment's poses among spectators with the learned potential PET-MAD (204 atoms): 990 s on 16 vCPUs (AMD EPYC).", "rev-vdW-DF2 search for a saddle and its ends in our DFT code, with the learned potential PET-MAD choosing the steps (204 atoms): 3,825 s on 16 vCPUs (Intel Xeon).", "rev-vdW-DF2 single point on a slab in our DFT code, with a search for lower electronic states, 2 runs (192 to 204 atoms): 957 to 1,171 s each on 32 vCPUs (AMD EPYC).", "r²SCAN+rVV10 single point on a slab in our DFT code, with a search for lower electronic states (192 atoms): 1,039 s on 16 vCPUs (AMD EPYC).", "optB88-vdW single point on a slab in our DFT code, with a search for lower electronic states (192 atoms): 357 s on 16 vCPUs (AMD EPYC).", "RPBE single point on a slab in our DFT code, with a search for lower electronic states (192 atoms): 304 s on 16 vCPUs (AMD EPYC).", "rev-vdW-DF2 single point on a slab in our DFT code, with a search for lower electronic states (192 atoms): 203 s on 16 vCPUs (AMD EPYC).", "r²SCAN+rVV10 single point on a slab in our DFT code, with a search for lower electronic states (204 atoms): 1,087 s on 32 vCPUs (Intel Xeon).", "optB88-vdW single point on a slab in our DFT code, with a search for lower electronic states (204 atoms): 159 s on 32 vCPUs (AMD EPYC).", "RPBE single point on a slab in our DFT code, with a search for lower electronic states (204 atoms): 307 s on 32 vCPUs (Intel Xeon).", "rev-vdW-DF2 force constants of an adsorbate by finite differences in our DFT code, 2 runs (204 atoms): 2,130 to 7,672 s each on 16 vCPUs (AMD EPYC, Intel Xeon)."]}